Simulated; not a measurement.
{"formula": "MgGaAlS4", "space_group": "Imma", "property": "Bader charges", "method": {"name": "r²SCAN, with Bader's analysis of the density", "program": "our DFT code", "known_error": "In our tests on over 100 crystals, our DFT code's and VASP's mean charges of an element differed by 0.01 e in the median, and by about 0.3 e at most, in perchlorates, where our DFT code's match a calculation with all the electrons."}, "notes": ["A Bader charge is not an oxidation state: in a salt it's usually smaller, and in an alloy it also counts how the atoms share the space.", "Our own script averages the atoms' charges, and gives any maximum of the density on a bond between two like atoms of a non-metal or metalloid to those atoms.", "The remaining notes are on the crystal's structure and ground state.", "The gap in r²SCAN is typically 20 to 30% too narrow, by our tests."], "structure": {"cell": {"a": 7.135, "b": 7.245, "c": 10.152}, "sites": [["Mg", "4c", 0.25, 0.25, 0.25], ["Ga", "4e", 0, 0.25, 0.6367], ["Al", "4a", 0, 0, 0], ["S", "8h", 0, 0.0083, 0.2361], ["S", "8i", 0.2338, 0.25, 0.0003]], "relaxed_in": "r²SCAN", "starting_structure": "a calculated one from the Alexandria database"}, "values": {"mean_charges_e": {"Mg": 1.7, "Ga": 1.36, "Al": 2.36, "S": -1.36}, "mean_basin_volumes_Å3": {"Mg": 5.3, "Ga": 13.0, "Al": 4.8, "S": 27.0}}, "ground_state": {"method": "r²SCAN", "program": "our DFT code", "energy_above_hull_meV_per_atom": 42, "magnetic_order": "none"}, "run_times": {"this_property": ["Our DFT code, r²SCAN single point with Bader charges (14 atoms, 144 k-points): 21 s on 4 vCPUs (AMD EPYC)."]}}